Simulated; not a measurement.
{"step": "SiHI2* → SiHI* + I*", "face": "hexagonal MoSi₂(10-11)", "about": "Part of a network of reactions for the thermal atomic layer deposition of MoSi2 on itself. The slab was cut from the crystal at rev-vdW-DF2's lattice (a = 4.612, c = 6.600 Å), and is 6.8 Å thick, with its lowest 45% of atoms held and Si outermost. In rev-vdW-DF2 it had the lowest surface energy, by only 0.7%, of 24 endings of 6 low-index faces that aren't polar, each in its smallest cell, at chemical potentials midway between those of the film's equilibria with its two neighbouring solids. In rev-vdW-DF2's tests of this slab with Cl, CO and an adatom, a finer k-mesh than the energies' moved an energy of adsorption by up to 0.02 eV (1.5%), a wider cell (where the site was the same) by 0.02 eV (1.3%), and more held layers by 0.03 eV (2.0%), where the percentages are of those energies' mean size. The solid MoSi2 of a cycle's reactions is the usual form, against which this one's static energy is +0.028 eV an atom in rev-vdW-DF2. The film is taken to be this form of the crystal, though it may grow in another, or be amorphous.", "method": "Plane-wave PAW DFT in our DFT code. rev-vdW-DF2 made the structures and vibrations, from starts that learned potentials proposed, and r²SCAN+rVV10, optB88-vdW and RPBE are single points on those structures. optB88-vdW is close kin to rev-vdW-DF2, so their agreement shows little, and RPBE has no dispersion, so it binds large fragments too weakly. A star marks what is adsorbed. Each fragment is alone in its cell on a clean face, where a film that grows is crowded and rough. Energies are electronic, with no zero-point energy unless they say so. The slab is Mo18Si42, with its lowest 27 atoms held, in a cell of 1.07 nm² by 22.5 Å, with a dipole correction. Its k-mesh is 2×2 shifted for structures and 3×3 for energies, which are extrapolated from a Gaussian smearing of 0.2 eV. Each energy had a search for lower electronic states. rev-vdW-DF2's also tested for a magnet, and the other methods have spin only where it found one. Wavenumbers are with the slab held still, so by the reduced mass the stretch of a bond to one of its atoms is too low, by up to about half where that atom is much the lighter. Reactants and products are each at their lowest found, and apart, from runs that aren't among those timed here. Atoms count as bonded within 1.22 times the sum of their covalent radii plus 0.1 Å, and hollows of different stacking aren't told apart.", "search": "The learned potential PET-MAD began 18 scans and 40 guesses with the bonds half made, and refined the lowest, which it also tried at 24 other places. Another learned potential climbed from 32 copies of the lowest tops. DFT tried 3 of the lowest paths, and a lower one may exist. Moves between sites and conformers are taken to be faster than the step. One calculator jumped between all these structures, which is the likely cause of any warning on its trajectory's energy.", "known_errors": ["Against 15 barriers of small molecules on Ru, Rh, Ir and NiAl, derived from measurements (three are those of functionals that match molecular beams, one of them RPBE), the mean absolute error was 0.41 eV (46% of the mean size) in rev-vdW-DF2, 0.50 (55%) in r²SCAN+rVV10, 0.35 (39%) in optB88-vdW and 0.16 (18%) in RPBE. On average rev-vdW-DF2 put the 7 from the gas 0.56 eV (77%) too low, the 5 splittings on the surface 0.29 eV (31%) too low and the 3 recombinations 0.28 eV (22%) too high. In rev-vdW-DF2, 29 differences between them of over 0.2 eV (0.87 on average) were 58% off, and 86% had the right sign. So rev-vdW-DF2 missed our pass mark (0.2 eV and 25%, with differences under 50% off and 85% right in sign). RPBE met it. Trends between faces are barely tested. No measured case had a halogen, a precursor or a large ligand, or was on Mo or a silicide.", "A random 162 steps were searched again on PET-MAD alone, about three times as hard and from another seed. In rev-vdW-DF2 its top was over 0.1 eV lower (about 14% of a typical barrier) in 24, and that much higher in 11. Only 10 of the lower ones were converged saddles that lead to the products, and those were at most 0.5 eV lower.", "As a test of the program alone, VASP made r²SCAN+rVV10 single points on the same structures for 1099 steps of smaller fragments without spin. Its barriers differed from our DFT code's by a mean 0.004 eV (0.6% of their mean size), and by at most 0.03."], "outcome": "The top is a saddle that was converged on DFT's forces, with a negative curvature along its mode. DFT relaxations from its two sides gave the structures before and after it. Those could stop at 0.05 eV/Å, so either may be a shelf and no true minimum.", "top_above_the_reactants_eV": {"rev-vdW-DF2": 0.18, "r²SCAN+rVV10": 0.2, "optB88-vdW": 0.1, "RPBE": 0.06, "range": "0.14 eV, 104% of their mean size (0.10 eV without RPBE)"}, "rates": {"about": "By transition-state theory, at kT/h over the highest in free energy of the top and the two sides, with no tunnelling, diffusion or count of equivalent paths. Where two fragments meet, a constant is per site, and is to be multiplied by both coverages. The adsorbate's atoms vibrate harmonically on a rigid slab, with imaginary modes and those under 50 cm⁻¹ raised to that, which understates the entropy of what is loosely bound.", "°C": [200, 300, 400], "forward": {"rev-vdW-DF2_zero_point_change_to_the_top_eV": -0.01, "rev-vdW-DF2_prefactor_over_the_top_at_300_°C_per_s": "4.7e+12", "log10_rate_constant_per_s": {"rev-vdW-DF2": [10.9, 11.2, 11.4], "r²SCAN+rVV10": [10.7, 11.0, 11.3], "optB88-vdW": [11.7, 11.9, 12.0], "RPBE": [12.1, 12.2, 12.3], "range": [1.4, 1.2, 1.0], "range_without_RPBE": [1.0, 0.9, 0.7]}}, "backward": {"rev-vdW-DF2_zero_point_change_to_the_top_eV": -0.01, "rev-vdW-DF2_prefactor_over_the_top_at_300_°C_per_s": "4.9e+12", "log10_rate_constant_per_s": {"rev-vdW-DF2": [3.9, 5.5, 6.5], "r²SCAN+rVV10": [3.2, 4.9, 6.0], "optB88-vdW": [4.3, 5.7, 6.8], "RPBE": [5.8, 7.0, 7.8], "range": [2.6, 2.1, 1.8], "range_without_RPBE": [1.1, 0.8, 0.8]}}}, "in_rev-vdW-DF2": {"apart": {"SiHI2*": "Si to 1 Mo and 2 Si; I to 1 Mo and 1 Si", "I*": "I to 1 Mo and 1 Si", "SiHI*": "Si to 1 Mo and 1 Si; I to 1 Si"}, "along_the_path": {"before": {"eV_against_the_top_on_the_structures_mesh": -0.02, "parting_I1–Si2_Å": 2.68, "bonded": "I to 1 Mo and 1 Si; Si to 1 Si"}, "top": {"eV_against_the_top_on_the_structures_mesh": 0.0, "parting_I1–Si2_Å": 2.9, "bonded": "I to 1 Mo and 1 Si; Si to 1 Si"}, "after": {"eV_against_the_top_on_the_structures_mesh": -0.42, "parting_I1–Si2_Å": 3.94, "bonded": "I to 1 Mo and 1 Si; Si to 2 Si"}}, "at_the_top": {"bonds_to_the_slab_Å": {"I1–Si(s)": [2.77], "I1–Mo(s)": [2.94], "Si2–Si(s)": [2.3]}, "own_bonds_Å": {"I1–Si2": 2.9, "Si2–H3": 1.5, "Si2–I4": 2.47}, "bader_charge_e": -0.38, "bader_charges_e": {"I1": -0.32, "Si2": 1.0, "H3": -0.61, "I4": -0.46}, "work_function_eV": {"clean": 5.07, "with_it": 4.79}, "d_band_centre_of_the_bonded_atoms_when_clean_eV": -0.1, "largest_move_of_a_slab_atom_Å": 0.98, "wavenumbers_cm-1": "84i 24 32 64 71 88 98 270 369 513 639 2102", "structure_Å": "I1 0.00 0.00 1.51; Si2 0.62 -2.84 1.50; H3 2.03 -2.66 1.96; I4 -0.80 -3.56 3.39; Mo(s) 0.64 0.99 -1.18; Si(s) -2.38 -0.64 0.24; Si(s) -0.21 -3.16 -0.62"}}, "doubts": ["Some of these results are doubtful; see the notes after them."], "notes_on_the_results": {"doubts": ["SiHI2* moves an atom of the slab by 0.89 Å, so it doesn't simply lie on the face as that was cut.", "I* moves an atom of the slab by 0.85 Å, so it doesn't simply lie on the face as that was cut.", "SiHI* moves an atom of the slab by 0.79 Å, so it doesn't simply lie on the face as that was cut.", "The top moves an atom of the slab by 0.98 Å, so it doesn't simply lie on the face as that was cut."]}, "run_times": ["a search for a fragment's poses with the learned potential PET-MAD (64 atoms): 254 s on 16 vCPUs (AMD EPYC).", "a search for a step's saddles with the learned potential PET-MAD (64 atoms): 1,365 s on 16 vCPUs (Intel Xeon).", "rev-vdW-DF2 search for a saddle and its ends in our DFT code, with the learned potential PET-MAD choosing the steps, 2 runs (64 atoms): 251 to 508 s each on 16 vCPUs (AMD EPYC, Intel Xeon).", "rev-vdW-DF2 relaxation of a slab in our DFT code (60 atoms): 35 s on 16 vCPUs (Intel Xeon).", "rev-vdW-DF2 single point on a slab in our DFT code, with a search for lower electronic states, 3 runs (60 to 64 atoms): 17 to 336 s each on 16 vCPUs (AMD EPYC, Intel Xeon).", "r²SCAN+rVV10 single point on a slab in our DFT code, with a search for lower electronic states, 2 runs (60 to 64 atoms): 61 to 228 s each on 16 vCPUs (AMD EPYC, Intel Xeon).", "optB88-vdW single point on a slab in our DFT code, with a search for lower electronic states, 2 runs (60 to 64 atoms): 101 to 108 s each on 16 vCPUs (Intel Xeon).", "RPBE single point on a slab in our DFT code, with a search for lower electronic states, 2 runs (60 to 64 atoms): 17 to 34 s each on 16 vCPUs (AMD EPYC, Intel Xeon).", "searches for saddles and their ends with a learned potential, and not DFT (64 atoms): 26 s on one shared H100.", "rev-vdW-DF2 force constants of an adsorbate by finite differences in our DFT code (64 atoms): 135 s on 16 vCPUs (AMD EPYC)."]}